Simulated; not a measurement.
{"material": "amorphous SiO₂/largely crystalline HfO₂ with an oxide layer of 50% Be and 50% Zr", "family": "dipole layers between amorphous silica and largely crystalline hafnia", "design": {"dopant": "Zr", "codopant": "Be", "share": 50}, "added_cations_1e14_per_cm2": {"Be": 3.63, "Zr": 3.63}, "method": "Learned potentials made this structure. NEP89 quenched the two films, and PET-MAD relaxed them, and then, with every mass set to 25 u, melted the middle of the stack at 5000 K, held it at 3200 K for 4.5 ps, cooled it to 1400 K in 9 ps and then to 100 K, and relaxed it. r²SCAN in our DFT code at 500 eV (PAW, Γ point, dipole correction) then relaxed it for up to 12 steps, towards 0.12 eV/Å. Atoms tagged 0 stayed where the potentials put them, and those tagged 2 moved as one body. The undoped stacks' and crystalline oxides' values were calculated beforehand in our DFT code, with the same PAW files. A threshold shift is the vacuum step of a blank, which is the same stack with a layer of HfO₂, less this stack's.", "check_against_measurements": {"summary": "This method missed its check against measured shifts twice. At first, against the stack with no layer, only three of La, Al, Y, Mg and Sc had the right sign, where four were asked. The blank was brought in after that, and Ti, Ta, Sr and three lanthanides were tried, the last with Y standing in for them in the melt. Differences between layers were then 0.32 V off (root mean square), where 0.25 was allowed and predicting no change gives 0.44. Against the blank, ten of the 11 shifts were too negative, and two of the three measured as positive weren't reproduced. The most negative shift was about twice the largest reported for it, and for the four new elements with negative measured shifts, differences were no better than predicting none. So the check supports a large change's direction, and not its size. Most measured doses are unknown, and two values are inferred from abstracts. The other elements, and the gap, thickness and energy, are unchecked.", "properties": {"threshold shift": {"bar": "missed, with differences between layers 0.32 V off, where 0.25 was allowed and predicting no change gives 0.44, and two of three measured positive shifts not reproduced", "least_change_taken_as_resolved": "0.75 V"}}}, "limits": "There is no silicon channel, gate metal or fixed charge, and the layer was put at the interface by hand. The potentials have no explicit long-range electrostatics. PET-MAD's energies favour large dipoles more than r²SCAN's do, so it probably exaggerates differences between layers. The slab's free faces can set its gap. The melt's height is fixed by an assumed volume for each oxide, which the added thickness mostly repeats.", "zero_of_the_shifts": "The blank only adds HfO₂ to HfO₂, which should shift nothing, yet its vacuum step lies 0.26 ± 0.05 V from that of the stack with no layer, for an unknown cause. So the zero of these shifts is unsure by about that much, and those from the blank were mostly more negative than the measured ones.", "cells": 128, "threshold_shift_V": {"mean": 0.034, "standard_error": 0.067}, "added_thickness_angstrom": {"mean": 1.892, "standard_error": 0.023}, "slab_gap_r2SCAN_plus_HSE06_opening_eV": {"mean": 5.063, "standard_error": 0.036}, "energy_per_cation_from_crystalline_oxide_eV": {"mean": 0.39, "standard_error": 0.031}, "single_cells_shifts_V": [1.08, -1.18, -0.55, -0.14, -1.49, 0.38, 0.5, -0.99, -0.84, -0.66, -0.56, -0.01, 0.85, 0.65, 0.36, 0.73, -2.52, -0.02, 0.26, 1.04, -0.87, 0.49, -0.16, 0.82, 1.6, -0.04, -0.23, 0.38, 0.76, 0.91, -0.64, -1.2, 0.15, 0.67, 0.47, -0.97, 1.38, -1.13, -0.12, 0.44, -0.69, 1.9, 0.26, -0.15, -0.49, 0.59, 0.68, 1.42, 0.91, -0.7, -0.19, -0.78, 0.42, 0.49, -0.71, 1.26, -0.03, 0.73, 1.36, 0.28, -0.38, -0.16, -0.52, -0.1, -0.53, -0.67, 0.87, 1.06, -0.73, 0.84, 0.65, -0.27, 0.63, -0.4, 0.51, 0.09, -0.01, 0.58, -1.15, -0.51, -0.55, 1.13, -0.27, 0.25, -0.06, 0.38, -0.6, 0.85, -0.57, -1.93, -0.08, -0.48, 0.25, 0.49, 0.35, 0.07, -1.99, -0.94, -0.34, -0.8, -0.07, -0.17, 0.18, 0.35, 0.24, 0.87, 0.01, -0.82, -0.79, 0.34, 0.32, -0.28, 0.47, 0.5, -0.9, 0.53, 1.01, 0.02, -0.51, 0.8, 0.1, -0.21, 0.58, 1.01, -0.57, 0.17, 0.11, 0.04], "report": "Means over 128 cells, each ± its standard error. Learned potentials melted, quenched and relaxed them, and r²SCAN relaxed their middles further.\nThreshold shift from the blank: +0.03 ± 0.07 V. Single cells scatter by 0.76 V, with quartiles of −0.52, +0.06 and +0.54 V.\nThat is a dipole of +0.01 ± 0.02 D for each added cation, counted positive where the hafnia's side is positive.\nFrom the stack with no layer, the shift would be +0.30 ± 0.07 V. The check against measurements didn't settle which zero is better.\nFormal ionic charges on the same atoms, with no electronic screening, would give −0.14 ± 0.27 V from the blank.\nIn 4 of the cells, HSE06 at fixed atoms moves the shift by −0.01 ± 0.01 V. That isn't included.\nNo measured shift was compared for Be.\nNo measured shift was compared for Zr.\nBe: effective coordination number 3.2, with Be–O bonds of 1.58 Å. Of its oxygens, 46% also bind Si and 53% Hf. Its depths have a standard deviation of 2.0 Å.\nZr: effective coordination number 5.0, with Zr–O bonds of 2.07 Å. Of its oxygens, 34% also bind Si and 62% Hf. Its depths have a standard deviation of 1.6 Å.\nAgainst the stack with no layer, Si–O–Si bridges change by −2.4 ± 0.2 a cell, and oxygens on just one Si by +4.9 ± 0.4. Against the blank, whose HfO₂ itself opens about two bridges, they change by −0.3 ± 0.2 and +0.8 ± 0.4.\nThickness added to the stack with no layer: +1.89 ± 0.02 Å. The melt was held 1.85 Å taller, by an assumed 25.6 Å³ for each added cation with its oxygen, so this thickness mostly repeats an input.\nGap of the whole slab: 5.06 ± 0.04 eV, against 5.09 in the blank. It is r²SCAN's mean of 3.97 eV, plus the 1.09 eV that HSE06 adds in 4 of the cells.\nIn r²SCAN the highest filled state lies 94% on O, with 31% in the two unmelted outer layers. In r²SCAN the lowest empty state lies 39% on Hf, 38% on O, 21% on Zr, with 44% in the two unmelted outer layers. A state's shares are as our DFT code divides it among the atoms, and another division would give other shares.\nEnergy to take in a cation from BeO (space group 186, relaxed in r²SCAN in VASP) and ZrO₂ (space group 14, relaxed in r²SCAN in VASP): +0.39 ± 0.03 eV. It includes what the fast quench leaves in the glass.\nr²SCAN's root mean square force on the melted atoms was 0.16 eV/Å before it relaxed them. The largest force left in a cell has a median of 0.10 eV/Å, and is at most 4.02.", "run_times": ["melt and quench of 2 cells with the learned potential PET-MAD, 64 runs (164 atoms): 2,131 to 5,766 s each on 4 vCPUs (AMD EPYC, Intel Xeon).", "r²SCAN relaxation in our DFT code, 128 runs (164 atoms): 101 to 643 s each on 16 vCPUs (AMD EPYC, Intel Xeon).", "HSE06 single point in our DFT code, 4 runs (164 atoms): 531 to 794 s each on 16 vCPUs (AMD EPYC, Intel Xeon)."]}